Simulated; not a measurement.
{"formula": "LaYInAl", "space_group": "P4mm", "property": "electric field gradients and quadrupole couplings", "method": {"name": "r²SCAN", "program": "dft", "known_error": "In our tests on 74 crystals, 83 quadrupole couplings of various elements lay typically 10% from the measured ones, and within 25% four times in five, though small ones can be far off."}, "notes": ["The gradients are for atoms at rest. Vzz is the tensor's principal value of largest size. A coupling is the size of eQVzz/h, for the isotope's tabulated quadrupole moment Q (Stone, IAEA, INDC(NDS)-0833, 2021).", "Spin–orbit coupling is left out, which can move the gradients at and beside In. In our tests it moved some heavy elements' by next to nothing, and Bi's in Bi₂Se₃ by over half."], "caution": "Some of these results are doubtful; see the notes after them.", "values": {"sites": {"La": {"Vzz_1e21_V_per_m2": -4.25, "asymmetry": 0.0, "isotope": "139La", "quadrupole_coupling_size_MHz": 21.2, "highest_NQR_line_MHz": 4.54}, "Y": {"Vzz_1e21_V_per_m2": 1.91, "asymmetry": 0.0}, "In": {"Vzz_1e21_V_per_m2": -0.44, "asymmetry": 0.0, "isotope": "115In", "quadrupole_coupling_size_MHz": 8.12, "highest_NQR_line_MHz": 1.35}, "Al": {"Vzz_1e21_V_per_m2": -0.07, "asymmetry": 0.0, "Vzz_axis": "along c (towards a neighbouring In)", "isotope": "27Al", "quadrupole_coupling_size_MHz": 0.241, "highest_NQR_line_MHz": 0.072}}}, "structure": {"cell": {"a": 3.771, "c": 7.626}, "sites": [["La", "1a", 0, 0, 0], ["Y", "1a", 0, 0, 0.4811], ["In", "1b", 0.5, 0.5, 0.7164], ["Al", "1b", 0.5, 0.5, 0.2617]], "relaxed_in": "r²SCAN", "starting_structure": "a calculated one from the Alexandria database"}, "ground_state": {"method": "r²SCAN", "program": "dft", "energy_above_hull_meV_per_atom": 65, "magnetic_order": "none"}, "notes_on_the_results": {"notes": ["By Löwdin's projections, Al's p orbital along the axis of Vzz holds 0.73 electrons, and the two across it 0.75 each on average. These counts move charge from anions to cations, so they compare only between sites with like neighbours, and to about 0.03 electron. In our tests an imbalance of under 0.2 electron followed the gradient poorly.", "At La, Y and In, a coarser mesh of k-points may change the gradient by up to a quarter, or by 0.04 × 10²¹ V/m² where it is small."]}, "run_times": {"this_property": ["r²SCAN single point with electric field gradients (4 atoms, 9,000 k-points): 20 s on 16 vCPUs (AMD EPYC).", "r²SCAN single point with electric field gradients (4 atoms, 3,584 k-points): 32 s on 4 vCPUs (AMD EPYC).", "r²SCAN single point (4 atoms, 1,960 k-points): 29 s on 4 vCPUs (AMD EPYC).", "Together these used 9.4 vCPU-minutes."]}}